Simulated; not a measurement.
{"formula": "Ti2NiZn", "space_group": "P4/mmm", "property": "electric field gradients and quadrupole couplings", "method": {"name": "r²SCAN", "program": "our DFT code", "known_error": "In our tests on 74 crystals, none a known magnet or with a U, 83 quadrupole couplings lay typically 10% from the measured ones, but small ones can be far off, and in four salts with nearly degenerate d orbitals Fe's Mössbauer splittings were mostly 1.6 to 3 times too large."}, "notes": ["The gradients are for atoms at rest. Vzz is the tensor's principal value of largest size. A coupling is the size of eQVzz/h, for the isotope's tabulated quadrupole moment Q (Stone, IAEA, INDC(NDS)-0833, 2021).", "The gradient at Ni is less sure than the known error says. In our repeats of gradients over 0.3 × 10²¹ V/m² that passed our other checks, our DFT code's and VASP's sizes differed by over a quarter at 17 of 48 sites of Ni and 12 of 44 of Ir, against 4% of all others.", "The gradients are those of the magnetic state, whose order, uneven filling of the orbitals or slight distortion can give a site a gradient or an asymmetry that the structure's symmetry forbids. Where it makes a site's atoms differ, the largest is given. An NQR line leaves out the hyperfine field of that order, which would split it.", "The remaining notes are on the crystal's structure and ground state.", "r²SCAN can give a metal moments that are too large, or that the real one lacks, and can choose the wrong order."], "caution": "Some of these results are doubtful; see the notes after them.", "values": {"sites": {"Ti": {"Vzz_1e21_V_per_m2": -0.19, "asymmetry": 0.0, "isotope": "49Ti", "quadrupole_coupling_size_MHz": 1.13, "highest_NQR_line_MHz": 0.243}, "Ni": {"Vzz_1e21_V_per_m2": -0.13, "asymmetry": 0.0, "isotope": "61Ni", "quadrupole_coupling_size_MHz": 0.49, "highest_NQR_line_MHz": 0.245}, "Zn": {"Vzz_1e21_V_per_m2": -0.02}}}, "structure": {"cell": {"a": 3.059, "c": 6.183}, "sites": [["Ti", "2g", 0, 0, 0.2337], ["Ni", "1c", 0.5, 0.5, 0], ["Zn", "1d", 0.5, 0.5, 0.5]], "relaxed_in": "r²SCAN", "starting_structure": "a calculated one from the Alexandria database"}, "ground_state": {"method": "r²SCAN", "program": "our DFT code", "energy_above_hull_meV_per_atom": 43, "magnetic_order": "antiferromagnetic"}, "notes_on_the_results": {"notes": ["At Ti and Ni, a coarser mesh of k-points may change the gradient by up to a quarter, or by 0.04 × 10²¹ V/m² where it is small.", "At Zn the asymmetry comes out as 0.00, with Vzz along c, and 67Zn's coupling and highest NQR line as 0.067 and 0.02 MHz. Only Vzz is given as a value, and it shows only that the gradient is near zero, since in a metal so small a one may be mostly the k-mesh's noise."]}, "run_times": {"this_property": ["Our DFT code, r²SCAN single point with electric field gradients, 2 runs (8 atoms, spin-polarised): 20 s (1,734 k-points) and 31 s (3,528 k-points) on 16 vCPUs."]}}